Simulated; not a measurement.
{"formula": "Pt2AuB", "space_group": "R3m", "property": "orbital make-up of the electronic states", "method": {"name": "r²SCAN, with Löwdin's projections of the states", "program": "our DFT code", "known_error": "In our tests on 61 crystals, our DFT code and VASP agreed within 0.05 eV on a centre and 1 point on a share nine times in ten, but another choice of orbitals often changes a share by 10 to 60% of itself, and typically moves a centre by 0.1 eV, or by 0.3 for an early metal's d and 0.7 for a metal's p."}, "notes": ["Our DFT code projects the states on free atoms' orbitals, made orthogonal by Löwdin's method, and our own script averages over energy, so counts and shares are approximate.", "A shell's centre is the mean energy of the middle 80% of its filled states, over all its element's atoms, and its marks are the means around their 10% and 90% points. Its count includes its share of the bonds, so a formally empty shell has one too.", "Energies are from the Fermi level, and states are counted down to −12 eV, or −17 for B 2p. A shell may have gaps between its marks, so its centre is a mean and needn't be a level. Weight in a distant band can pull a mark far out, and the centre too.", "Densities of states are of both spins, and are converged to about 5%, except beside narrow peaks and in dips. Those at the Fermi level are averaged over about 0.1 eV, so beside a steep edge they take in its tail.", "The rest of the states lies in shells that aren't named, such as most elements' outer s, or in no orbital, as between the atoms. Most metals' empty p shells aren't projected on, so their neighbours' counts and shares take in part of that weight.", "These states are calculated without spin–orbit coupling, which would split Au 5d and Pt 5d."], "structure": {"cell": {"a": 3.22, "c": 19.357}, "sites": [["Pt", "3a", 0, 0, 0], ["Pt", "3a", 0, 0, 0.2203], ["Au", "3a", 0, 0, 0.4435], ["B", "3a", 0, 0, 0.6114]], "relaxed_in": "r²SCAN", "starting_structure": "a calculated one from the Alexandria database"}, "values": {"filled_shells": {"Pt 5d": {"electrons_per_atom": 8.9, "centre_eV": -3.88, "lower_mark_eV": -6.9, "upper_mark_eV": -1.5}, "Au 5d": {"electrons_per_atom": 9.7, "centre_eV": -3.99, "lower_mark_eV": -5.7, "upper_mark_eV": -2.0}, "B 2p": {"electrons_per_atom": 2.5, "centre_eV": -5.85, "lower_mark_eV": -8.0, "upper_mark_eV": -1.8}}, "states_at_the_fermi_level_per_eV_per_atom": 0.28, "mean_states_per_eV_per_atom_in_ranges_from_the_fermi_level": {"−1.5 to 0 eV": 0.44, "−0.3 to 0 eV": 0.26, "0 to 0.3 eV": 0.28, "0 to 1.5 eV": 0.27}, "shares_at_the_fermi_level_percent": {"Pt 5d": 40, "B 2p": 21, "Au 5d": 9, "the rest": 30}, "states_at_the_fermi_level_per_eV_per_atom_of_its_element": {"Pt 5d": 0.22, "Au 5d": 0.1, "B 2p": 0.24}}, "ground_state": {"method": "r²SCAN", "program": "our DFT code", "energy_above_hull_meV_per_atom": 100, "magnetic_order": "none"}, "notes_on_the_results": {"notes": ["Within 1.5 eV of the Fermi level the density of states, per eV and atom and averaged over about 0.1 eV, is highest (0.83) at the lower end of that range. Within 1.5 eV of the Fermi level it is lowest (0.23) at +0.50 eV."]}, "run_times": {"this_property": ["Our DFT code, r²SCAN single point with density of states (4 atoms, 13×13×13 k-mesh, 24×24×24 k-mesh for the density of states): 41 s on 16 vCPUs (Intel Xeon)."]}}